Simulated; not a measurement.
{"material": "amorphous SiO₂/largely crystalline HfO₂ with an oxide layer of Tm", "family": "dipole layers between amorphous silica and largely crystalline hafnia", "design": {"dopant": "Tm", "codopant": null, "share": 50}, "added_cations_1e14_per_cm2": {"Tm": 7.26}, "method": "Learned potentials made this structure. NEP89 quenched the two films, and PET-MAD relaxed them, and then, with every mass set to 25 u, melted the middle of the stack at 5000 K, held it at 3200 K for 4.5 ps, cooled it to 1400 K in 9 ps and then to 100 K, and relaxed it. r²SCAN in our DFT code at 500 eV (PAW, Γ point, dipole correction) then relaxed it for up to 12 steps, towards 0.12 eV/Å. Atoms tagged 0 stayed where the potentials put them, and those tagged 2 moved as one body. The undoped stacks' and crystalline oxides' values were calculated beforehand in our DFT code, with the same PAW files. A threshold shift is the vacuum step of a blank, which is the same stack with a layer of HfO₂, less this stack's. The learned potential is poor for open 4f shells, so it melted Lu in place of Tm, and only the DFT relaxation tells the two apart. There Tm is trivalent, with its 4f electrons held in the core, so their levels are left out of the gap.", "check_against_measurements": "This method missed its check: for six elements, differences between mean shifts were 0.32 V off, where 0.25 was allowed and predicting no change gives 0.44. That supports a large change's direction, and not its size. The other quantities are unchecked. No measured shift was compared for Tm.", "limits": "There is no silicon channel, gate metal or fixed charge, and the layer was put at the interface by hand. The potentials have no explicit long-range electrostatics. PET-MAD's energies favour large dipoles more than r²SCAN's do, so it probably exaggerates differences between layers. The slab's free faces can set its gap. The melt's height is fixed by an assumed volume for each oxide, which the added thickness mostly repeats.", "note": "This is one small glass. Its step scatters from glass to glass by 0.6 to 1.2 V, depending on the layer, so only the mean of many is a prediction. A state's shares are as our DFT code divides it among the atoms, and another division would give other shares.", "caution": "Some of these results are doubtful; see the notes after them.", "zero_of_the_shifts": "The blank only adds HfO₂ to HfO₂, which should shift nothing, yet its vacuum step lies 0.26 ± 0.05 V from that of the stack with no layer, for an unknown cause. So the zero of these shifts is unsure by about that much, and those from the blank were mostly more negative than the measured ones.", "threshold_shift_of_all_cells_V": {"mean": -0.266, "standard_error": 0.083, "cells": 126, "mean_from_the_stack_with_no_layer": -0.01}, "r2SCAN": {"vacuum_step_hafnia_less_silica_eV": -0.657, "slab_gap_eV": 4.267, "highest_filled_state_shares": {"O": 0.96, "Si": 0.0, "Hf": 0.04, "Tm": 0.0}, "lowest_empty_state_shares": {"O": 0.59, "Si": 0.06, "Hf": 0.16, "Tm": 0.19}, "threshold_shift_V": -1.204, "largest_force_left_eV_per_angstrom": 0.425, "dopants": {"Tm": {"effective_coordination_number": 5.11, "oxygen_bond_angstrom": 2.211, "share_of_its_oxygens_on_Si": 0.37, "share_of_its_oxygens_on_Hf": 0.77}}, "Si_O_Si_bridges": 41, "oxygens_on_one_Si": 14, "O_O_bonds": 0}, "structure_from_the_learned_potentials": {"cell_angstrom": [10.5, 10.5, 29.0], "elements": "O O O O Si O Si O O O O O Si O O Si Si Si O Si Si O O O Si O Si O O Si O O O Si O O O O O Si Si O O Si O O O O O Si Si O O O O O O Si Si O Si O O O Si Si O O Si O O Si O Hf Hf O O O O O O O O O O O O Hf O O Hf Hf O O O Hf Hf O O Hf O Hf Hf O Hf Hf Hf Hf O O Hf O Hf O O O O O O O O O O Hf O O O O Hf Hf Hf Hf O O O O Hf O Hf O O Hf O O Tm O Tm O O O O O Tm O O O O O O Tm Tm Tm Tm Tm", "tags": "01001111001000010100011011110001001000001110110010001011111100011010110121211222221112211222122211121112112111222212111121112122211212222221211111111111111111111111", "positions_angstrom": [[7.958, 3.794, 7.627], [5.736, 8.625, 10.183], [5.118, 6.359, 5.327], [9.864, 5.05, 6.076], [2.086, 7.941, 9.771], [0.802, 3.211, 9.881], [3.234, 5.08, 10.431], [4.51, 10.421, 11.88], [9.252, 0.925, 7.778], [0.346, 1.408, 5.645], [4.672, 5.047, 11.159], [6.62, 9.999, 7.641], [1.799, 3.466, 8.589], [5.679, 4.941, 7.416], [5.818, 0.955, 5.468], [1.267, 8.569, 13.551], [1.825, 1.175, 6.323], [4.374, 9.54, 10.525], [1.164, 7.209, 6.534], [4.845, 2.131, 6.018], [5.746, 4.946, 5.783], [6.38, 3.664, 9.707], [6.108, 3.048, 12.325], [1.703, 10.051, 6.328], [0.683, 3.81, 11.394], [1.846, 7.266, 12.836], [8.703, 5.908, 11.768], [7.227, 5.214, 11.751], [5.318, 7.782, 7.656], [0.31, 5.913, 7.108], [3.46, 8.271, 5.982], [2.098, 4.735, 11.614], [8.858, 8.914, 8.807], [5.643, 9.071, 8.59], [2.962, 8.801, 10.818], [2.117, 8.838, 8.407], [7.311, 4.863, 5.318], [4.976, 3.59, 5.267], [1.847, 2.175, 7.611], [2.095, 8.552, 6.808], [9.588, 7.575, 9.383], [9.41, 6.035, 17.125], [7.477, 0.529, 9.915], [9.296, 1.217, 6.149], [9.895, 4.797, 11.551], [3.203, 3.904, 9.297], [4.357, 10.012, 8.908], [9.771, 6.56, 8.133], [8.651, 6.896, 10.484], [6.4, 3.652, 8.1], [5.002, 7.804, 6.056], [8.697, 2.614, 5.573], [0.521, 7.809, 10.124], [8.28, 0.032, 5.599], [9.71, 0.177, 10.5], [3.488, 1.687, 13.555], [2.811, 6.477, 9.728], [8.842, 0.034, 9.076], [3.828, 0.12, 13.355], [10.378, 9.364, 13.218], [6.719, 10.214, 6.004], [3.318, 1.574, 5.745], [5.481, 2.404, 7.529], [7.687, 9.559, 12.19], [8.263, 0.294, 11.366], [8.514, 4.124, 6.13], [0.745, 2.782, 12.608], [6.064, 8.851, 5.379], [6.089, 4.2, 11.2], [9.106, 2.163, 14.883], [1.253, 4.799, 7.84], [3.753, 5.335, 17.162], [6.311, 2.455, 21.91], [0.801, 6.697, 16.653], [7.776, 2.452, 23.302], [4.145, 8.984, 17.094], [10.278, 4.288, 20.155], [1.058, 5.955, 21.913], [1.058, 9.459, 21.909], [1.061, 2.458, 21.919], [9.034, 9.468, 21.712], [3.822, 7.709, 23.669], [5.009, 2.223, 18.063], [1.235, 2.62, 18.688], [7.821, 10.112, 15.556], [6.628, 4.2, 23.732], [3.785, 9.469, 21.713], [9.228, 0.628, 16.628], [5.968, 2.108, 15.141], [3.82, 4.207, 23.679], [5.198, 7.703, 22.203], [7.781, 5.952, 23.301], [8.513, 1.467, 12.476], [1.383, 7.708, 23.722], [9.036, 2.456, 21.72], [5.192, 0.705, 22.202], [4.11, 2.677, 15.156], [4.742, 10.062, 14.57], [5.375, 5.583, 16.94], [10.442, 0.708, 22.204], [5.278, 0.581, 20.099], [5.919, 9.353, 16.079], [0.897, 9.428, 19.329], [6.634, 7.703, 23.728], [2.212, 6.384, 19.967], [7.348, 2.586, 13.849], [7.781, 9.457, 23.298], [2.969, 2.049, 18.098], [0.096, 0.656, 20.139], [2.608, 0.081, 18.659], [2.53, 5.955, 23.298], [6.308, 9.454, 21.913], [2.529, 2.456, 23.307], [9.068, 4.207, 23.676], [9.379, 2.499, 17.445], [1.377, 0.705, 23.731], [7.608, 4.385, 14.741], [6.344, 9.553, 18.083], [3.662, 5.674, 18.756], [7.837, 4.542, 18.991], [9.068, 0.704, 23.677], [0.138, 7.634, 20.103], [5.439, 4.126, 20.153], [9.286, 5.906, 19.233], [6.625, 0.705, 23.728], [1.054, 5.858, 18.47], [3.819, 0.708, 23.675], [1.38, 4.209, 23.733], [10.446, 7.708, 22.2], [6.22, 2.357, 19.561], [4.432, 9.386, 19.147], [10.444, 4.204, 22.208], [5.246, 7.797, 20.051], [9.035, 5.958, 21.716], [9.073, 7.709, 23.669], [3.788, 5.953, 21.716], [2.53, 9.46, 23.297], [3.786, 2.46, 21.721], [5.193, 4.201, 22.207], [0.589, 5.115, 15.211], [6.309, 5.951, 21.917], [9.851, 2.442, 19.448], [1.104, 8.532, 17.542], [0.372, 0.342, 15.645], [2.282, 9.751, 16.232], [2.358, 9.859, 13.615], [7.873, 9.503, 19.595], [1.155, 8.1, 15.112], [7.872, 7.307, 19.382], [2.648, 8.232, 19.691], [2.96, 1.345, 16.236], [7.95, 1.377, 19.402], [10.49, 1.108, 13.584], [6.526, 7.753, 15.062], [4.184, 4.597, 14.356], [8.822, 6.68, 13.16], [2.834, 6.264, 16.181], [3.304, 3.801, 16.827], [9.505, 9.884, 18.203], [6.001, 5.707, 14.929], [6.094, 5.924, 19.215], [2.213, 5.508, 13.918], [8.362, 8.587, 13.826], [9.356, 4.139, 16.012]]}, "structure_after_r2SCAN": {"cell_angstrom": [10.5, 10.5, 29.0], "elements": "O O O O Si O Si O O O O O Si O O Si Si Si O Si Si O O O Si O Si O O Si O O O Si O O O O O Si Si O O Si O O O O O Si Si O O O O O O Si Si O Si O O O Si Si O O Si O O Si O Hf Hf O O O O O O O O O O O O Hf O O Hf Hf O O O Hf Hf O O Hf O Hf Hf O Hf Hf Hf Hf O O Hf O Hf O O O O O O O O O O Hf O O O O Hf Hf Hf Hf O O O O Hf O Hf O O Hf O O Tm O Tm O O O O O Tm O O O O O O Tm Tm Tm Tm Tm", "tags": "01001111001000010100011011110001001000001110110010001011111100011010110121211222221112211222122211121112112111222212111121112122211212222221211111111111111111111111", "positions_angstrom": [[7.958, 3.794, 7.627], [5.752, 8.666, 10.19], [5.118, 6.359, 5.327], [9.864, 5.05, 6.076], [2.146, 7.967, 9.776], [0.786, 3.252, 9.861], [3.266, 5.113, 10.346], [4.58, 10.666, 11.724], [9.252, 0.925, 7.778], [0.346, 1.408, 5.645], [4.637, 4.967, 11.188], [6.62, 9.999, 7.641], [1.799, 3.466, 8.589], [5.679, 4.941, 7.416], [5.818, 0.955, 5.468], [1.538, 8.741, 13.247], [1.825, 1.175, 6.323], [4.406, 9.622, 10.513], [1.164, 7.209, 6.534], [4.845, 2.131, 6.018], [5.746, 4.946, 5.783], [6.369, 3.675, 9.7], [6.275, 2.994, 12.286], [1.703, 10.051, 6.328], [0.689, 3.902, 11.357], [2.217, 7.412, 12.664], [8.647, 5.912, 11.785], [7.141, 5.294, 11.712], [5.318, 7.782, 7.656], [0.31, 5.913, 7.108], [3.46, 8.271, 5.982], [2.06, 4.883, 11.464], [8.858, 8.914, 8.807], [5.643, 9.071, 8.59], [2.988, 8.899, 10.792], [2.117, 8.838, 8.407], [7.311, 4.863, 5.318], [4.976, 3.59, 5.267], [1.847, 2.175, 7.611], [2.095, 8.552, 6.808], [9.616, 7.583, 9.391], [9.746, 6.306, 16.622], [7.551, 0.562, 9.894], [9.296, 1.217, 6.149], [9.831, 4.794, 11.571], [3.222, 3.922, 9.237], [4.357, 10.012, 8.908], [9.771, 6.56, 8.133], [8.702, 6.947, 10.548], [6.4, 3.652, 8.1], [5.002, 7.804, 6.056], [8.697, 2.614, 5.573], [0.579, 7.756, 10.102], [8.28, 0.032, 5.599], [9.808, 0.136, 10.427], [3.772, 1.952, 13.597], [2.966, 6.552, 9.667], [8.882, 0.026, 9.057], [3.874, 0.411, 13.186], [10.547, 9.308, 12.936], [6.719, 10.214, 6.004], [3.318, 1.574, 5.745], [5.481, 2.404, 7.529], [7.772, 9.611, 12.162], [8.377, 0.303, 11.312], [8.514, 4.124, 6.13], [0.904, 2.89, 12.547], [6.064, 8.851, 5.379], [6.09, 4.159, 11.215], [9.409, 2.29, 14.639], [1.253, 4.799, 7.84], [4.158, 5.649, 16.771], [6.656, 2.805, 21.414], [1.183, 6.956, 16.236], [8.12, 2.803, 22.806], [4.496, 9.275, 16.855], [10.643, 4.656, 19.683], [1.402, 6.306, 21.417], [1.403, 9.81, 21.414], [1.405, 2.809, 21.424], [9.378, 9.819, 21.216], [4.166, 8.059, 23.173], [5.612, 2.677, 17.271], [1.807, 2.978, 18.542], [8.273, 10.33, 15.243], [6.973, 4.551, 23.236], [4.13, 9.82, 21.217], [9.562, 0.884, 16.414], [6.242, 1.525, 14.929], [4.165, 4.557, 23.183], [5.542, 8.054, 21.707], [8.125, 6.302, 22.805], [8.741, 1.502, 12.329], [1.728, 8.058, 23.226], [9.381, 2.806, 21.224], [5.536, 1.056, 21.706], [4.64, 2.849, 15.246], [4.505, 10.025, 14.381], [5.772, 5.887, 16.538], [10.787, 1.059, 21.708], [5.465, 1.16, 19.517], [6.17, 9.865, 15.717], [1.222, 9.694, 18.936], [6.978, 8.054, 23.232], [2.529, 6.678, 19.515], [7.563, 2.413, 13.762], [8.125, 9.807, 22.803], [3.496, 2.339, 18.083], [0.444, 0.984, 19.663], [2.926, 0.373, 18.407], [2.875, 6.306, 22.803], [6.652, 9.805, 21.417], [2.873, 2.807, 22.811], [9.412, 4.558, 23.18], [10.05, 2.843, 17.037], [1.721, 1.056, 23.235], [7.688, 4.23, 14.645], [6.68, 10.03, 17.683], [4.064, 6.143, 18.325], [8.154, 4.766, 18.533], [9.412, 1.055, 23.181], [0.459, 7.889, 19.634], [5.713, 4.406, 19.62], [9.63, 6.182, 18.708], [6.97, 1.056, 23.232], [1.393, 6.112, 18.009], [4.163, 1.059, 23.179], [1.724, 4.56, 23.238], [10.79, 8.059, 21.704], [6.711, 2.789, 18.89], [4.729, 9.732, 18.804], [10.789, 4.555, 21.712], [5.697, 8.178, 19.602], [9.38, 6.308, 21.22], [9.417, 8.06, 23.173], [4.132, 6.304, 21.22], [2.874, 9.81, 22.801], [4.13, 2.811, 21.225], [5.537, 4.552, 21.711], [0.973, 5.351, 14.808], [6.654, 6.302, 21.421], [10.311, 2.791, 19.023], [1.532, 8.746, 17.213], [0.711, 0.566, 15.456], [2.671, 10.057, 15.94], [2.319, 10.268, 13.14], [8.174, 9.68, 19.146], [1.535, 8.446, 14.828], [8.212, 7.557, 18.846], [2.995, 8.515, 19.371], [3.356, 1.65, 16.212], [8.397, 1.714, 18.713], [10.773, 1.089, 13.371], [6.749, 8.132, 14.88], [4.69, 4.708, 14.228], [8.647, 6.589, 13.248], [3.211, 6.5, 15.743], [3.663, 4.102, 16.674], [9.861, 10.025, 17.862], [6.471, 5.964, 14.488], [6.408, 6.252, 18.743], [2.702, 5.603, 13.684], [8.596, 8.684, 13.785], [9.718, 4.332, 15.534]]}, "notes_on_the_results": {"known_limit": "Where our DFT code holds a lanthanide's 4f shell in the core, it uses pslibrary's PAW files with an added f projector. That projector was set by agreement with VASP, so a repeat in VASP isn't wholly independent. "}, "run_times": ["melt and quench of 2 cells with the learned potential PET-MAD, 64 runs (164 atoms): 2,026 to 4,630 s each on 4 vCPUs (AMD EPYC, Intel Xeon).", "r²SCAN relaxation in our DFT code, 127 runs (164 atoms): 117 to 1,345 s each on 16 vCPUs (AMD EPYC, Intel Xeon).", "HSE06 single point in our DFT code, 4 runs (164 atoms): 503 to 930 s each on 16 vCPUs (AMD EPYC, Intel Xeon)."]}